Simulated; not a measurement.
{"formula": "Y2MgRh2", "space_group": "Immm", "property": "electric field gradients and quadrupole couplings", "method": {"name": "r²SCAN", "program": "dft", "known_error": "In our tests on 74 crystals, 83 quadrupole couplings of various elements lay typically 10% from the measured ones, and within 25% four times in five, though small ones can be far off."}, "notes": ["The gradients are for atoms at rest. Vzz is the tensor's principal value of largest size. A coupling is the size of eQVzz/h, for the isotope's tabulated quadrupole moment Q (Stone, IAEA, INDC(NDS)-0833, 2021)."], "caution": "Some of these results are doubtful; see the notes after them.", "structure": {"cell": {"a": 4.214, "b": 5.957, "c": 8.29}, "sites": [["Y", "4i", 0, 0, 0.2977], ["Mg", "2b", 0, 0.5, 0.5], ["Rh", "4g", 0, 0.2704, 0]], "relaxed_in": "r²SCAN", "starting_structure": "a calculated one from the Alexandria database"}, "values": {"sites": {"Y": {"Vzz_1e21_V_per_m2": -3.97, "asymmetry": 0.36}, "Mg": {"Vzz_1e21_V_per_m2": 2.74, "asymmetry": 0.49, "Vzz_axis": "along c", "isotope": "25Mg", "quadrupole_coupling_size_MHz": 13.2, "highest_NQR_line_MHz": 3.79}, "Rh": {"Vzz_1e21_V_per_m2": -11.5, "asymmetry": 0.48}}}, "ground_state": {"method": "r²SCAN", "program": "dft", "energy_above_hull_meV_per_atom": 2, "magnetic_order": "none"}, "notes_on_the_results": {"notes": ["At Y and Rh, a coarser mesh of k-points may change the gradient by up to a quarter, or by 0.04 × 10²¹ V/m² where it is small."]}, "run_times": {"this_property": ["r²SCAN single point with electric field gradients (5 atoms, 4,000 k-points): 12 s on 16 vCPUs (AMD EPYC).", "r²SCAN single point with electric field gradients (5 atoms, 1,944 k-points): 27 s on 4 vCPUs (AMD EPYC).", "Together these used 5.0 vCPU-minutes."]}}